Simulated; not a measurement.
{"formula": "Sr2Cu4ZnSi3", "space_group": "P-4m2", "property": "Bader charges", "method": {"name": "r²SCAN, with Bader's analysis of the density", "program": "our DFT code", "known_error": "In our tests on over 100 crystals, our DFT code's and VASP's mean charges of an element differed by 0.01 e in the median, and by about 0.3 e at most, in perchlorates, where our DFT code's match a calculation with all the electrons."}, "notes": ["Sites are numbered by element in the order of the structure's list, and are given only where an element's atoms differ by 0.05 e or more.", "A Bader charge is not an oxidation state: in a salt it's usually smaller, and in an alloy it also counts how the atoms share the space.", "Our own script averages the atoms' charges, and gives any maximum of the density on a bond between two like atoms of a non-metal or metalloid to those atoms.", "Electrons between the atoms, as in an electride, count as an atom's unless the density has a maximum there."], "structure": {"cell": {"a": 4.191, "c": 9.945}, "sites": [["Sr", "2g", 0, 0.5, 0.2457], ["Cu", "1a", 0, 0, 0], ["Cu", "1b", 0.5, 0.5, 0], ["Cu", "2g", 0, 0.5, 0.6293], ["Zn", "1c", 0.5, 0.5, 0.5], ["Si", "1d", 0, 0, 0.5], ["Si", "2g", 0, 0.5, 0.8759]], "relaxed_in": "r²SCAN", "starting_structure": "a calculated one from the Alexandria database"}, "values": {"mean_charges_e": {"Sr": 1.35, "Cu": -0.38, "Zn": 0.08, "Si": -0.42}, "charges_of_unlike_sites_e": {"Cu1": -0.28, "Cu2": -0.28, "Cu3": -0.49}, "mean_basin_volumes_Å3": {"Sr": 17.3, "Cu": 16.1, "Zn": 15.7, "Si": 19.9}}, "ground_state": {"method": "r²SCAN", "program": "our DFT code", "energy_above_hull_meV_per_atom": 55, "magnetic_order": "none"}, "run_times": {"this_property": ["Our DFT code, r²SCAN single point with Bader charges (10 atoms, 486 k-points): 49 s on 4 vCPUs (AMD EPYC)."]}}